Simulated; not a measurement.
{"formula": "Ca10Bi3Sb3", "space_group": "P-62m", "property": "a calculation that gave no result", "of": {"calculation": "magnetocrystalline anisotropy", "settings": {"functional": "r2SCAN", "self-consistent": false}}, "method": {"name": "magnetocrystalline anisotropy, for the crystal as relaxed in r²SCAN+rVV10", "program": "dft"}, "caution": "The crystal's structure or ground state is in some doubt; see the notes after the results.", "structure": {"cell": {"a": 9.084, "c": 6.997}, "sites": [["Ca", "3f", 0.2505, 0, 0], ["Ca", "3g", 0.7488, 0, 0.5], ["Ca", "4h", "1/3", "2/3", 0.2528], ["Bi", "3f", 0.6104, 0, 0], ["Sb", "3g", 0.3887, 0, 0.5]], "relaxed_in": "r²SCAN+rVV10", "starting_structure": "a calculated one from the Alexandria database"}, "ground_state": {"method": "r²SCAN+rVV10", "program": "dft", "energy_above_hull_meV_per_atom": 12, "magnetic_order": "ferromagnetic", "kind_of_order_is_decided_in_this_method": false}, "notes_on_the_results": {"notes": ["The anisotropy is not settled, since the spins' response to spin–orbit coupling could not be solved.", "The remaining notes are on the crystal's structure and ground state.", "The magnetic order is undecided, since a rougher run with opposed spins, which are slight within the atomic spheres, ended near or below parallel spins and wasn't followed up. DFT often gives a metal weak moments that the real one lacks, so this one's may not be real.", "The ground state's bands, in r²SCAN+rVV10, touch or overlap only slightly, and that functional can close a real gap."]}, "run_times": {"this_calculation": ["r²SCAN single point with force-theorem magnetic anisotropy, stopped by an error (16 atoms, 96 k-points, spin-polarised): 4.1 min on 16 vCPUs (Intel Xeon)."]}}